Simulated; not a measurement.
{"formula": "Bi12SnO20", "space_group": "I23", "property": "point defect", "of": {"defect": "Cl on O's site", "site": ["O", "8c", 0.1888, 0.1888, 0.1888]}, "method": {"name": "HSE06 supercell at one k-point, with the atoms held where r²SCAN left them after a search in PBEsol, and corrected for its size", "program": "VASP 6.6.1, with our DFT code for the band gap and the permittivities, and pydefect 0.10.1 for the correction", "known_error": "Twenty donors' levels were 0.13 eV from measured ones on average, but the eight deeper than 0.1 eV were 0.3 off and the worst 1.2."}, "notes": ["Only the nearest neighbours are listed, so longer bonds may be left out.", "In such a compound of Bi, HSE06's gap may be too wide as well as too narrow, and the levels' depths err with it.", "The remaining notes are on the crystal's structure and ground state.", "With spin–orbit coupling a gap in r²SCAN is usually too narrow, so it needn't be nearer the real one than the gap without."], "caution": "The crystal's structure or ground state is in some doubt; see the notes after the results.", "structure": {"cell": {"a": 10.26}, "sites": [["Bi", "24f", 0.0153, 0.1767, 0.3198], ["Sn", "2a", 0, 0, 0], ["O", "8c", 0.1888, 0.1888, 0.1888], ["O", "8c", 0.3894, 0.3894, 0.3894], ["O", "24f", 0.0119, 0.3661, 0.7455]], "relaxed_in": "r²SCAN", "starting_structure": "a calculated one from the Materials Cloud three-dimensional crystals database, as copied in the data set Massive Atomic Diversity"}, "values": {"host_band_gap_eV": 3.52, "stable_charges": [1, -1], "transition_levels": [{"charges": "+1/-1", "above_valence_band_eV": 3.19, "below_conduction_band_eV": 0.32}]}, "ground_state": {"method": "r²SCAN", "program": "our DFT code", "energy_above_hull_meV_per_atom": 16, "magnetic_order": "none"}, "notes_on_the_results": {"notes": ["Charges from +1 to −1 were calculated, in a supercell of 66 atoms whose images lie 10.3 Å apart. There, at one mean-value k-point, away from Γ, VASP relaxed ten defect structures with PBEsol, and then, with r²SCAN, the best at each charge that the defect held. A relaxation stops, often at its first step in the second functional, once it is predicted to gain under 4 meV more in the first or 8 meV in the second, and that gain is counted. One that runs out of steps may have up to 50 meV left. The size correction (after Kumagai and Oba) uses a static permittivity of 39. Of three sites it is on the one that is lowest at a charge of +1, by 0.11 and 0.43 eV in PBEsol. Its other charges were started only there, and on another site its levels may differ.", "VASP then ran HSE06 on four of the defect's structures and on the perfect cell, with the atoms held. Those are the states that were stable in r²SCAN or might become so, and the hybrid hasn't tested any other charge. The valence-band top is the perfect cell's highest level, moved by r²SCAN's step from its k-point to the true top, and the gap of 3.5 eV is HSE06's by our DFT code. These values leave out spin–orbit coupling, which narrows the ground state's gap by 0.28 eV.", "As the Fermi level rises through the gap, the defect's charge goes from +1 to −1. (+1/−1) lies 3.19 eV above the valence-band top and 0.32 eV below the conduction-band bottom. It takes more than one electron at once (negative U), and there the charge 0 lies 0.32 eV higher by a hydrogen-like estimate.", "Counting from the valence-band top, the study from r²SCAN's energies, in the same gap, has (+1/−1) at 3.06 eV.", "At a charge of +1, it has 6 Bi at 2.79 to 3.29 Å and 7 O at 2.97 to 3.19 Å, where O had 3 Bi at 2.23 Å and 6 O at 2.83 to 3.17 Å, and lies 0.3 Å off the site. At a charge of −1, it has 6 Bi at 2.87 to 3.12 Å and 7 O at 3.00 to 3.09 Å, where O had 3 Bi at 2.23 Å and 6 O at 2.83 to 3.17 Å, and lies 0.4 Å off the site.", "At a charge of −1 the extra electrons spread widely from each of the search's usual starting structures that settled in PBEsol, whose conduction band lies too low. So three distorted starting structures were relaxed again at a k-point where that band lies 0.10 eV higher. The lowest structure that kept those electrons localised was relaxed in r²SCAN at the usual k-point, and kept them there too.", "The remaining notes are on the crystal's structure and ground state.", "The ground state's band edges weren't searched for again with spin–orbit coupling, so its gap with that may be too wide.", "Without spin–orbit coupling, a wide gap in r²SCAN of an oxide of Bi is typically within about 10% of the measured edge of absorption."]}, "run_times": {"this_property": ["Our DFT code, r²SCAN single point (33 atoms, 5×5×5 k-mesh): 16 s on 16 vCPUs (AMD EPYC).", "Our DFT code, HSE06 single point with band energies (33 atoms, 3×3×3 k-mesh, bands at 1 k-point): 96 s on 16 vCPUs (AMD EPYC).", "Our DFT code, r²SCAN single point with band energies (33 atoms, 32 k-points, bands at 4 k-points): 24 s on 4 vCPUs (AMD EPYC).", "Our DFT code, r²SCAN DFPT Γ-point phonons, permittivity and Born charges with their ground state (33 atoms, 3×3×3 k-mesh, further k-points of its own for the field's response): 2.4 min on 16 vCPUs (AMD EPYC).", "pydefect, finite-size charge corrections, 15 runs: 2 to 3 s each on 4 vCPUs, summing to 40 s.", "Its runs, timed or not, include those on the perfect crystal, and the semilocal search for the defect's structures."]}}